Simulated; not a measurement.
{"formula": "C8H22I6N2", "space_group": "P-1", "property": "spin–orbit splittings at the band edges", "method": {"name": "r²SCAN with spin–orbit coupling", "program": "dft", "known_error": "In our tests on 11 semiconductors with no atom heavier than tellurium, r²SCAN's split-off energies were typically 5% under the measured ones (in Carrier and Wei, arXiv:cond-mat/0403409), while its gaps are usually too narrow, and its spin splittings have had only one test against measurement (Sakano et al., arXiv:1205.3005)."}, "notes": ["The bands, and so the gap, were made self-consistent with spin–orbit coupling, with no atom moved.", "The crystal has an inversion, which with time reversal keeps every level twofold, so no band's spins are split.", "Coordinates of k are in the reciprocal axes of the conventional cell.", "The remaining notes are on the crystal's structure and ground state.", "With spin–orbit coupling a gap in r²SCAN+rVV10 is usually too narrow, so it needn't be nearer the real one than the gap without."], "caution": "The crystal's structure or ground state is in some doubt; see the notes after the results.", "structure": {"cell": {"a": 6.18, "b": 7.014, "c": 12.406, "alpha": 76.51, "beta": 77.55, "gamma": 83.29}, "sites": [["C", "2i", 0.0006, 0.0571, 0.4398], ["C", "2i", 0.1993, 0.8483, 0.7231], ["C", "2i", 0.2106, 0.9581, 0.6011], ["C", "2i", 0.4063, 0.8606, 0.7668], ["H", "2i", 0.0234, 0.2123, 0.434], ["H", "2i", 0.0552, 0.9079, 0.777], ["H", "2i", 0.1437, 0.0017, 0.3833], ["H", "2i", 0.174, 0.6935, 0.7302], ["H", "2i", 0.2369, 0.1132, 0.5932], ["H", "2i", 0.2443, 0.8088, 0.9362], ["H", "2i", 0.3496, 0.6046, 0.894], ["H", "2i", 0.3538, 0.8976, 0.5471], ["H", "2i", 0.4349, 1.0115, 0.7662], ["H", "2i", 0.4465, 0.2061, 0.2806], ["H", "2i", 0.5162, 0.7516, 0.9215], ["N", "2i", 0.3794, 0.7493, 0.8871], ["I", "2i", 0.121, 0.6512, 0.2194], ["I", "2i", 0.198, 0.2434, 0.9536], ["I", "2i", 0.4018, 0.5751, 0.379]], "relaxed_in": "r²SCAN+rVV10", "starting_structure": "a measured one from the Crystallography Open Database"}, "values": {"r²SCAN_gap_without_the_coupling_eV": 1.64, "r²SCAN_gap_with_the_coupling_eV": 1.4, "valence_top_at": "zone-boundary point k = (0.5, 0, 0.5)", "conduction_bottom_at": "near k = (0.22, 0.1, −0.24)", "valence_spin_splitting_meV": 0, "valence_spin_splitting_coefficient_α_eV_Å": 0, "conduction_spin_splitting_meV": 0, "conduction_spin_splitting_coefficient_α_eV_Å": 0}, "ground_state": {"method": "r²SCAN+rVV10", "program": "dft", "energy_above_hull_meV_per_atom": 42, "magnetic_order": "none"}, "notes_on_the_results": {"notes": ["Without the coupling, neither edge is a threefold level that lies clear of the other bands, so no split-off energy is given.", "The remaining notes are on the crystal's structure and ground state.", "In our tests on crystals of molecules, so narrow a gap in r²SCAN+rVV10 was typically 25 to 40% narrower than HSE06's, which may itself be too narrow."]}, "run_times": {"this_property": ["r²SCAN single point, 2 runs (38 atoms): 10 s (24 k-points) and 18 s (90 k-points) on 16 vCPUs (Intel Xeon).", "r²SCAN single point with band energies, 3 runs (38 atoms, 24 k-points): from 16 s (bands at 30 k-points) to 46 s (bands at 110 k-points) on 16 vCPUs (Intel Xeon), summing to 85 s.", "r²SCAN+SOC single point with band energies (38 atoms, 24 k-points, with a search for the band edges over many further k-points): 67 s on 16 vCPUs (Intel Xeon).", "Together these used 48 vCPU-minutes."]}}